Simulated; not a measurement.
{"formula": "CaYRh2As2", "space_group": "P-3m1", "property": "plasma frequency and Fermi velocity", "method": {"name": "r²SCAN", "program": "The DFT code and BoltzTraP2 26.3.1", "known_error": "In our tests on 28 metals, its plasma frequencies missed the measured ones by 13% in the median and were mostly too high, most of all in the magnets Fe and FeSn, at 1.7 and 2.6 times the measured."}, "notes": ["BoltzTraP2 interpolated the bands from 3979 irreducible k-points. The sums over the Fermi surface are at 300 K, without spin–orbit coupling. The plasma frequency is Drude's, unscreened. All electrons are taken to have one mean free path λ, which isn't calculated. Correlations that make electrons heavier are left out."], "structure": {"cell": {"a": 4.15, "c": 8.21}, "sites": [["Ca", "1a", 0, 0, 0], ["Y", "1b", 0, 0, 0.5], ["Rh", "2d", "1/3", "2/3", 0.2624], ["As", "2d", "1/3", "2/3", 0.7458]], "relaxed_in": "r²SCAN", "starting_structure": "a calculated one from the Alexandria database"}, "values": {"plasma_frequency_eV": 5.22, "rms_fermi_velocity_1e5_m_per_s": 5.06, "resistivity_times_mean_free_path_1e-16_ohm_m2": 10.7, "lowest_plasma_frequency_eV": 2.55, "highest_plasma_frequency_eV": 6.13, "resistivity_times_mean_free_path_along_best_axis_1e-16_ohm_m2": 8.1, "resistivity_times_mean_free_path_along_worst_axis_1e-16_ohm_m2": 30.4}, "ground_state": {"method": "r²SCAN", "program": "dft", "energy_above_hull_meV_per_atom": 83, "magnetic_order": "none"}, "notes_on_the_results": {"notes": ["The plasma frequency is 6.13 eV in the ab plane and 2.55 along c, with a root mean square of 5.22. On their own k-mesh, these sums have 0.83 states per eV and atom at the Fermi level.", "The resistivity times λ is 8.10 × 10⁻¹⁶ Ω m² in the ab plane and 30.4 along c, with a harmonic mean of 10.7."]}, "run_times": {"this_property": ["r²SCAN single point with band energies, 2 runs (6 atoms, 450 k-points): 14 s (bands at 84 k-points) and 20 s (bands at 198 k-points) on 4 vCPUs (AMD EPYC).", "r²SCAN single point with band energies, 8 runs (6 atoms, 450 k-points): from 9 s (bands at 320 k-points) to 23 s (bands at 1,989 k-points) on 16 vCPUs (AMD EPYC), summing to 1.9 min.", "BoltzTraP2, band interpolation and Boltzmann transport, 4 runs (6 atoms, 4 bands): from 7 s (84 irreducible k-points) to 17 s (1,424 irreducible k-points) on 4 vCPUs (AMD EPYC), summing to 39 s.", "BoltzTraP2, band interpolation and Boltzmann transport (6 atoms, 4 bands, 3,979 irreducible k-points): 82 s on 32 vCPUs (AMD EPYC).", "Together these used 80 vCPU-minutes."]}}